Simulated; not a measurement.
{"formula": "Mg4Au5Zn", "space_group": "P4/mmm", "property": "plasma frequency and Fermi velocity", "method": {"name": "r²SCAN", "program": "The DFT code and BoltzTraP2 26.3.1", "known_error": "In our tests on 28 metals, its plasma frequencies missed the measured ones by 13% in the median and were mostly too high, most of all in the magnets Fe and FeSn, at 1.7 and 2.6 times the measured."}, "notes": ["BoltzTraP2 interpolated the bands from 795 irreducible k-points. The sums over the Fermi surface are at 300 K, without spin–orbit coupling. The plasma frequency is Drude's, unscreened. All electrons are taken to have one mean free path λ, which isn't calculated. Correlations that make electrons heavier are left out."], "structure": {"cell": {"a": 3.261, "c": 16.076}, "sites": [["Mg", "2g", 0, 0, 0.1021], ["Mg", "2g", 0, 0, 0.3062], ["Au", "1c", 0.5, 0.5, 0], ["Au", "2h", 0.5, 0.5, 0.2041], ["Au", "2h", 0.5, 0.5, 0.4071], ["Zn", "1b", 0, 0, 0.5]], "relaxed_in": "r²SCAN", "starting_structure": "a calculated one from the Alexandria database"}, "values": {"plasma_frequency_eV": 8.17, "rms_fermi_velocity_1e5_m_per_s": 13.1, "resistivity_times_mean_free_path_1e-16_ohm_m2": 9.93, "lowest_plasma_frequency_eV": 7.75, "highest_plasma_frequency_eV": 8.37, "resistivity_times_mean_free_path_along_best_axis_1e-16_ohm_m2": 9.45, "resistivity_times_mean_free_path_along_worst_axis_1e-16_ohm_m2": 11.1}, "ground_state": {"method": "r²SCAN", "program": "dft", "energy_above_hull_meV_per_atom": 2, "magnetic_order": "none"}, "notes_on_the_results": {"notes": ["The plasma frequency is 8.37 eV in the ab plane and 7.75 along c, with a root mean square of 8.17. On their own k-mesh, these sums have 0.26 states per eV and atom at the Fermi level.", "The resistivity times λ is 9.45 × 10⁻¹⁶ Ω m² in the ab plane and 11.1 along c, with a harmonic mean of 9.93."]}, "run_times": {"this_property": ["r²SCAN single point with band energies (10 atoms, 288 k-points, bands at 56 k-points): 20 s on 4 vCPUs (AMD EPYC).", "r²SCAN single point with band energies, 6 runs (10 atoms, 288 k-points): from 10 s (bands at 128 k-points) to 22 s (bands at 795 k-points) on 16 vCPUs, summing to 1.7 min.", "BoltzTraP2, band interpolation and Boltzmann transport, 4 runs (10 atoms, 8 bands): from 23 s (56 irreducible k-points) to 24 s (795 irreducible k-points) on 4 vCPUs (AMD EPYC), summing to 95 s.", "Together these used 35 vCPU-minutes."]}}